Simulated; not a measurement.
{"material": "amorphous Ta₇₃La₂₇ oxide", "nominal_atomic_percent": {"La": 8.36, "O": 69.04, "Ta": 22.6}, "how_its_cells_were_made": "The learned potential PET-MAD-S 1.6 cooled 6 melts of about 98 atoms (starting temperature 4300 to 4500 K) at 94 to 99 K/ps, with its pressure corrected to DFT's, to 45% of their starting temperature, and then to 300 K in a few ps. VASP, in r²SCAN+rVV10 without spin, then relaxed each glass's atoms and volume at 0 K. Springs kept the hot anions from pairing. So fast a quench leaves more disorder than a real glass has, and the composition may really crystallise or unmix.", "cell": "Number 1 of 6. One cell's values scatter about the glass's.", "atoms_in_the_cell": {"La": 8, "O": 67, "Ta": 22}, "structure": {"method": "A learned potential's quench, last relaxed in r²SCAN+rVV10 by our DFT code.", "cubic_cell_side_angstrom": 11.364, "positions_angstrom": {"La": [[9.26, 7.15, 10.06], [9.89, 1.15, 1.13], [6.17, 5.19, 8.91], [5.49, 4.24, 4.13], [0.38, 5.23, 6.49], [1.53, 2.21, 9.95], [5.8, 9.17, 4.66], [3.91, 11.34, 1.07]], "O": [[10.45, 3.84, 7.98], [9.95, 9.85, 3.98], [11.27, 6.47, 0.09], [3.06, 11.31, 10.04], [0.23, 0.78, 8.53], [0.53, 5.72, 3.77], [3.21, 2.32, 0.49], [8.48, 8.53, 0.51], [8.61, 4.97, 9.83], [10.24, 4.2, 2.59], [6.06, 6.36, 5.33], [7.94, 6.29, 7.57], [5.75, 0.72, 9.71], [4.41, 4.57, 7.07], [5.43, 1.7, 7.35], [6.34, 4.33, 1.79], [8.16, 0.53, 10.81], [6.79, 7.19, 9.72], [2.29, 9.57, 1.01], [6.98, 8.94, 6.75], [2.82, 0.56, 3.41], [0.81, 0.48, 5.51], [8.24, 3.0, 0.32], [2.77, 0.69, 7.36], [7.9, 4.65, 3.9], [1.86, 3.22, 3.13], [5.73, 3.6, 10.63], [10.66, 9.91, 1.22], [5.8, 1.66, 0.85], [8.78, 2.07, 5.76], [0.75, 0.51, 0.1], [0.33, 9.07, 9.89], [1.94, 9.52, 7.69], [1.54, 5.68, 1.58], [11.36, 2.99, 4.91], [7.53, 8.47, 3.21], [2.36, 7.31, 9.95], [0.07, 1.04, 2.88], [3.12, 5.35, 4.95], [7.72, 9.53, 9.44], [11.08, 7.03, 8.18], [3.7, 2.36, 8.95], [2.3, 6.71, 7.33], [6.23, 2.04, 4.9], [3.88, 8.01, 5.3], [3.44, 2.31, 5.28], [4.64, 2.49, 2.8], [3.92, 4.89, 2.38], [6.96, 4.12, 6.51], [1.18, 4.58, 9.92], [4.86, 11.09, 5.6], [8.68, 2.43, 2.92], [0.47, 7.82, 5.43], [10.26, 7.56, 2.62], [10.73, 9.95, 6.94], [5.29, 10.99, 3.03], [9.56, 4.84, 5.62], [8.96, 7.52, 5.44], [4.9, 9.86, 8.48], [1.77, 3.49, 7.31], [10.57, 2.62, 10.61], [5.04, 7.13, 7.84], [5.75, 9.95, 0.25], [8.98, 5.71, 1.16], [7.79, 2.48, 8.68], [3.57, 4.96, 11.27], [8.24, 10.74, 1.72]], "Ta": [[1.91, 5.79, 11.0], [7.07, 2.31, 6.63], [10.37, 8.8, 5.49], [8.2, 4.15, 1.89], [4.55, 3.49, 1.01], [7.92, 5.99, 5.79], [4.64, 0.94, 4.22], [1.31, 1.57, 4.03], [4.2, 0.28, 8.65], [9.42, 3.38, 9.36], [6.76, 1.95, 10.7], [0.77, 10.03, 0.15], [1.27, 7.99, 8.54], [7.5, 10.11, 11.29], [10.86, 5.96, 1.97], [2.23, 4.98, 3.3], [0.95, 11.14, 7.23], [6.31, 8.61, 8.41], [3.47, 2.89, 7.12], [9.57, 3.27, 4.47], [3.94, 6.57, 6.37], [9.02, 9.11, 2.41]]}}, "density": {"method": "The volume that VASP's r²SCAN+rVV10 gave after the learned potential's quench.", "known_error": "It was 4% from the measured density (root mean square) in 45 oxide glasses and dense films.", "g_per_cm3": 6.97}, "thermal_conductivity": {"method": "Calculated by the harmonic theory of Allen and Feldman, in r²SCAN+rVV10 without spin, by our plane-wave PAW DFT code. That relaxed the cell's atoms again at its volume, to 0.003 eV/Å, and found its force constants by perturbation theory, at 500 eV and Γ. They were interpolated to 4×4×4 wavevectors, with the long-ranged forces of the Born charges. A mode's diffusivity sums its couplings to the others by the heat flux, and we gave that sum's delta function a Gaussian's standard deviation of 1 meV, which is four spacings of the lower half of the modes. The modes have Bose–Einstein statistics, and the structure is frozen at every temperature. Anharmonicity, the long free paths of sound waves, any electrons' heat and a film's interfaces are left out.", "known_error": "It usually reads low, and it failed its check on films. For about 55 bulk oxide glasses at room temperature, it gave a median 0.8 of the measured value, and 0.65 to 1.1 for eight in ten. About a quarter of those were measured as diffusivities, which we multiplied by our own heat capacities. For 19 oxide and nitride films the median was 0.8 too, but that range was 0.5 to 1.6, and it predicted the changes between one laboratory's films no better than assuming none. In–Zn and In–Ga–Zn oxides read 0.45 to 0.75, and no oxide of Hf or Zr could be checked. Other temperatures are nearly unchecked, and the cold values can be much lower still, as Si₃N₄'s was at 100 K.", "at_300_k_w_per_m_k": 0.609, "along_x_y_and_z_at_300_k_w_per_m_k": [0.612, 0.573, 0.642], "by_temperature_w_per_m_k": {"100 K": 0.332, "150 K": 0.435, "200 K": 0.511, "250 K": 0.567, "300 K": 0.609, "400 K": 0.664, "500 K": 0.697, "600 K": 0.717}}, "dielectric_response": {"method": "Perturbation theory in r²SCAN+rVV10 by our DFT code, on a shifted 2×2×2 mesh, with the ions' part from the harmonic modes at Γ. One soft mode can dominate that part in a cell.", "known_error": "These weren't themselves checked against measurements. In 356 oxide cells both constants were a median 2% above those of a method in VASP, whose static constant erred by about 25% against measured oxides. That one was 1.6 to 1.8 times too high for five of nine films with much La or Zr, and only 0.4 to 0.6 of the four highest measured constants, those of Nb₂O₅, SrTa₂O₆, LaLuO₃ and a bismuth borate.", "electronic_dielectric_constant": 3.92, "static_dielectric_constant": 17.2, "mean_born_charges_e": {"La": 4.35, "O": -2.34, "Ta": 5.54}}, "run_times": ["r²SCAN+rVV10 relaxation, perturbation theory with a field and Allen–Feldman sums in our DFT code (97 atoms): 658 s on 16 vCPUs (AMD EPYC)."]}